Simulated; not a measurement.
{"series": "Interstitials in monolayer PtS₂", "what_changes": "what is put in", "about": "These values are gathered from the members' own records, and the series may have further members that aren't given here. A pair of members is compared in the methods that have both. The methods disagree on it if two put it in opposite orders, each by more than any stated margin, and it's otherwise too close to tell if one is within that margin. Signs are counted likewise. A percentage is null where the mean size is within the margin. Agreement between methods doesn't show that they're right.", "quantities": [{"quantity": "the neutral defect's formation energy, with every element from its own phase, in eV", "methods_and_checks": ["Plane-wave DFT, of single defects or pairs in free-standing monolayers, in cells of 72 to 252 sites at Γ, with no spin–orbit coupling. Each charge's lowest shape and spin was searched for, and charged cells are corrected to a lone defect. HSE06, r²SCAN+rVV10 and rev-vdW-DF2 are relaxed on their own lattices. The screened hybrid, whose exact exchange follows the sheet's screening, is a single point on HSE06's structure. X_Y is X on a site of Y, v a vacancy, ad an adatom and i an interstitial. The levels missed their lab check, by about 15% of the gap against 12 that were measured on substrates, and ordered those no better than chance. HSE06's type of doping was right in 24 of 26 cases. No formation energy was checked against a measurement."], "members": [{"member": "H_i", "note": "At the charge 0 the same atoms were 2.5 eV lower as another defect, in HSE06, which isn't counted.", "HSE06": 3.22, "r²SCAN+rVV10": 2.89, "rev-vdW-DF2": 2.71}, {"member": "Li_i", "note": "At the charge 0 the same atoms were 4.0 eV lower as another defect, in HSE06, which isn't counted.", "HSE06": 3.37, "r²SCAN+rVV10": 3.34, "rev-vdW-DF2": 3.01}, {"member": "B_i", "HSE06": 0.84, "r²SCAN+rVV10": 0.74, "rev-vdW-DF2": 0.75}, {"member": "C_i", "note": "At the charge 0 the same atoms were 0.8 eV lower as another defect, in HSE06, which isn't counted.", "HSE06": 3.75, "r²SCAN+rVV10": 3.62, "rev-vdW-DF2": 3.45}, {"member": "N_i", "HSE06": 2.85, "r²SCAN+rVV10": 2.44, "rev-vdW-DF2": 2.37}, {"member": "O_i", "note": "At the charge 0 the same atoms were 4.4 eV lower as another defect, in HSE06, which isn't counted.", "HSE06": 3.7, "r²SCAN+rVV10": 3.25}, {"member": "S_i", "note": "At the charge 0 the same atoms were 3.2 eV lower as another defect, in HSE06, which isn't counted.", "HSE06": 3.98, "r²SCAN+rVV10": 3.6, "rev-vdW-DF2": 3.27}, {"member": "Ti_i", "note": "At the charge 0 the same atoms were 0.3 eV lower as another defect, in HSE06, which isn't counted.", "HSE06": -1.0, "r²SCAN+rVV10": -1.04, "rev-vdW-DF2": -0.9}, {"member": "Cr_i", "note": "Its reservoir is a metal that HSE06 suits poorly.", "HSE06": 0.96, "r²SCAN+rVV10": 0.96, "rev-vdW-DF2": 1.3}, {"member": "Fe_i", "note": "Its reservoir is a metal that HSE06 suits poorly.", "HSE06": 1.08, "r²SCAN+rVV10": 1.44, "rev-vdW-DF2": 1.85}, {"member": "Co_i", "note": "Its reservoir is a metal that HSE06 suits poorly.", "HSE06": 0.92, "r²SCAN+rVV10": 1.59, "rev-vdW-DF2": 2.02}, {"member": "Ni_i", "note": "Its reservoir is a metal that HSE06 suits poorly.", "HSE06": 1.32, "r²SCAN+rVV10": 1.77, "rev-vdW-DF2": 2.06}, {"member": "Pt_i", "note": "Its reservoir is a metal that HSE06 suits poorly. At the charge 0 the same atoms were 0.6 eV lower as another defect, in HSE06, which isn't counted.", "HSE06": 2.81, "r²SCAN+rVV10": 2.9, "rev-vdW-DF2": 2.75}], "agreement": {"margin": 0.1, "all methods": {"on_each_member's_sign": {"agree": 13, "disagree": 0}, "on_each_pair's_order": {"agree": 69, "disagree": 2, "too_close_to_tell": 7}}, "r²SCAN+rVV10 against HSE06": {"on_each_member's_sign": {"agree": 13, "disagree": 0}, "on_each_pair's_order": {"agree": 70, "disagree": 1, "too_close_to_tell": 7}, "mean_difference": -0.0231, "mean_absolute_difference_as_percent_of_the_mean_size": 11.5, "mean_absolute_difference_in_changes_between_members_as_percent_of_their_mean_size": 22.7}, "rev-vdW-DF2 against HSE06": {"on_each_member's_sign": {"agree": 12, "disagree": 0}, "on_each_pair's_order": {"agree": 59, "disagree": 2, "too_close_to_tell": 5}, "mean_difference": 0.045, "mean_absolute_difference_as_percent_of_the_mean_size": 21.3, "mean_absolute_difference_in_changes_between_members_as_percent_of_their_mean_size": 38.5}}}, {"quantity": "the (+1/0) level, in eV above the middle of each method's own gap", "methods_and_checks": ["Plane-wave DFT, of single defects or pairs in free-standing monolayers, in cells of 72 to 252 sites at Γ, with no spin–orbit coupling. Each charge's lowest shape and spin was searched for, and charged cells are corrected to a lone defect. HSE06, r²SCAN+rVV10 and rev-vdW-DF2 are relaxed on their own lattices. The screened hybrid, whose exact exchange follows the sheet's screening, is a single point on HSE06's structure. X_Y is X on a site of Y, v a vacancy, ad an adatom and i an interstitial. The levels missed their lab check, by about 15% of the gap against 12 that were measured on substrates, and ordered those no better than chance. HSE06's type of doping was right in 24 of 26 cases. No formation energy was checked against a measurement."], "members": [{"member": "H_i", "note": "HSE06's gap is 2.69 eV. At the charge +1 the same atoms were 2.6 eV lower as another defect, in HSE06, which isn't counted. At the charge 0 the same atoms were 2.5 eV lower as another defect, in HSE06, which isn't counted.", "HSE06": -0.81, "r²SCAN+rVV10": -0.92, "rev-vdW-DF2": -0.92}, {"member": "Li_i", "note": "Its atoms didn't stay as named."}, {"member": "B_i", "note": "HSE06's gap is 2.69 eV.", "HSE06": -0.56, "r²SCAN+rVV10": -0.52, "rev-vdW-DF2": -0.47}, {"member": "C_i", "note": "HSE06's gap is 2.69 eV. At the charge 0 the same atoms were 0.8 eV lower as another defect, in HSE06, which isn't counted.", "HSE06": -0.39, "r²SCAN+rVV10": -0.4, "rev-vdW-DF2": -0.43}, {"member": "N_i", "note": "HSE06's gap is 2.69 eV. At the charge +1 the same atoms were 1.1 eV lower as another defect, in r²SCAN+rVV10's rough search, though against the neutral state the counted one then gained most of that in the main cell.", "HSE06": -1.19, "r²SCAN+rVV10": -1.14, "rev-vdW-DF2": -1.07}, {"member": "O_i", "note": "HSE06's gap is 2.69 eV. At the charge +1 the same atoms were 1.7 eV lower as another defect, in HSE06, which isn't counted. At the charge 0 the same atoms were 4.4 eV lower as another defect, in HSE06, which isn't counted.", "HSE06": -0.52, "r²SCAN+rVV10": -0.55}, {"member": "S_i", "note": "HSE06's gap is 2.69 eV. At the charge +1, r²SCAN+rVV10 has another shape or spin than HSE06, and rev-vdW-DF2 starts from that. At the charge +1 the same atoms were 2.0 eV lower as another defect, in r²SCAN+rVV10's rough search, which isn't counted. At the charge 0 the same atoms were 3.2 eV lower as another defect, in HSE06, which isn't counted.", "HSE06": -0.46, "r²SCAN+rVV10": -0.42, "rev-vdW-DF2": -0.37}, {"member": "Ti_i", "note": "HSE06's gap is 2.69 eV. At the charge 0 the same atoms were 0.3 eV lower as another defect, in HSE06, which isn't counted."}, {"member": "Cr_i", "note": "HSE06's gap is 2.69 eV. At the charge +1, r²SCAN+rVV10 has another shape or spin than HSE06, and rev-vdW-DF2 starts from that.", "HSE06": -0.66, "r²SCAN+rVV10": -0.61, "rev-vdW-DF2": -0.64}, {"member": "Fe_i", "note": "HSE06's gap is 2.69 eV.", "HSE06": -0.52, "r²SCAN+rVV10": -0.48, "rev-vdW-DF2": -0.4}, {"member": "Co_i", "note": "HSE06's gap is 2.69 eV. At the charge +1 the same atoms were 0.2 eV lower as another defect, in r²SCAN+rVV10's rough search, which isn't counted.", "HSE06": -1.12, "r²SCAN+rVV10": -0.91, "rev-vdW-DF2": -0.77}, {"member": "Ni_i", "note": "HSE06's gap is 2.69 eV. At the charge +1 the same atoms were 0.4 eV lower as another defect, in r²SCAN+rVV10's rough search, which isn't counted.", "HSE06": -1.18, "r²SCAN+rVV10": -0.87, "rev-vdW-DF2": -0.72}, {"member": "Pt_i", "note": "HSE06's gap is 2.69 eV. At the charge 0 the same atoms were 0.6 eV lower as another defect, in HSE06, which isn't counted.", "HSE06": -0.67, "r²SCAN+rVV10": -0.62, "rev-vdW-DF2": -0.63}]}, {"quantity": "the (0/-1) level, in eV above the middle of each method's own gap", "methods_and_checks": ["Plane-wave DFT, of single defects or pairs in free-standing monolayers, in cells of 72 to 252 sites at Γ, with no spin–orbit coupling. Each charge's lowest shape and spin was searched for, and charged cells are corrected to a lone defect. HSE06, r²SCAN+rVV10 and rev-vdW-DF2 are relaxed on their own lattices. The screened hybrid, whose exact exchange follows the sheet's screening, is a single point on HSE06's structure. X_Y is X on a site of Y, v a vacancy, ad an adatom and i an interstitial. The levels missed their lab check, by about 15% of the gap against 12 that were measured on substrates, and ordered those no better than chance. HSE06's type of doping was right in 24 of 26 cases. No formation energy was checked against a measurement."], "members": [{"member": "H_i", "note": "HSE06's gap is 2.69 eV. At the charge 0 the same atoms were 2.5 eV lower as another defect, in HSE06, which isn't counted. At the charge -1 the same atoms were 1.8 eV lower as another defect, in HSE06, which isn't counted.", "r²SCAN+rVV10": 0.42, "rev-vdW-DF2": 0.45}, {"member": "Li_i", "note": "HSE06's gap is 2.69 eV. At the charge 0 the same atoms were 4.0 eV lower as another defect, in HSE06, which isn't counted. At the charge -1 the same atoms were 3.7 eV lower as another defect, in HSE06, which isn't counted.", "HSE06": 0.88}, {"member": "B_i", "note": "HSE06's gap is 2.69 eV.", "HSE06": 0.72, "r²SCAN+rVV10": 0.65, "rev-vdW-DF2": 0.59}, {"member": "C_i", "note": "HSE06's gap is 2.69 eV. At the charge 0 the same atoms were 0.8 eV lower as another defect, in HSE06, which isn't counted. At the charge -1 the same atoms were 0.7 eV lower as another defect, in r²SCAN+rVV10's rough search, which isn't counted.", "HSE06": 0.76, "r²SCAN+rVV10": 0.82}, {"member": "N_i", "note": "HSE06's gap is 2.69 eV.", "r²SCAN+rVV10": 0.26, "rev-vdW-DF2": 0.21}, {"member": "O_i", "note": "HSE06's gap is 2.69 eV. At the charge 0 the same atoms were 4.4 eV lower as another defect, in HSE06, which isn't counted. At the charge -1 the same atoms were 3.5 eV lower as another defect, in HSE06, which isn't counted.", "HSE06": 0.82, "r²SCAN+rVV10": 0.72}, {"member": "S_i", "note": "HSE06's gap is 2.69 eV. At the charge 0 the same atoms were 3.2 eV lower as another defect, in HSE06, which isn't counted. At the charge -1 the same atoms were 2.6 eV lower as another defect, in HSE06, which isn't counted.", "HSE06": 0.82, "r²SCAN+rVV10": 0.68, "rev-vdW-DF2": 0.57}, {"member": "Ti_i", "note": "HSE06's gap is 2.69 eV. In HSE06 and the screened hybrid the perfect sheet's own level for trapped electrons is deeper than this one or within 0.2 eV of it, so in this step the defect holds them little better, if at all. At the charge -1, r²SCAN+rVV10 has another shape or spin than HSE06, and rev-vdW-DF2 starts from that. At the charge 0 the same atoms were 0.3 eV lower as another defect, in HSE06, which isn't counted. At the charge -1 the same atoms were 0.7 eV lower as another defect, in HSE06, which isn't counted. This level joins unlike states. ", "r²SCAN+rVV10": 1.07, "rev-vdW-DF2": 1.05}, {"member": "Cr_i", "note": "HSE06's gap is 2.69 eV. At the charge -1, r²SCAN+rVV10 has another shape or spin than HSE06, and rev-vdW-DF2 starts from that. At the charge -1 the same atoms were 0.4 eV lower as another defect, in HSE06, which isn't counted.", "r²SCAN+rVV10": 1.05, "rev-vdW-DF2": 1.15}, {"member": "Fe_i", "note": "HSE06's gap is 2.69 eV.", "HSE06": 0.56, "r²SCAN+rVV10": 0.74, "rev-vdW-DF2": 0.63}, {"member": "Co_i", "note": "HSE06's gap is 2.69 eV.", "HSE06": 0.57, "r²SCAN+rVV10": 0.56, "rev-vdW-DF2": 0.6}, {"member": "Ni_i", "note": "HSE06's gap is 2.69 eV.", "HSE06": 0.64, "r²SCAN+rVV10": 0.62, "rev-vdW-DF2": 0.65}, {"member": "Pt_i", "note": "HSE06's gap is 2.69 eV. At the charge 0 the same atoms were 0.6 eV lower as another defect, in HSE06, which isn't counted. At the charge -1 the same atoms were 0.2 eV lower as another defect, in HSE06, which isn't counted.", "HSE06": 0.79, "r²SCAN+rVV10": 0.74, "rev-vdW-DF2": 0.87}]}]}